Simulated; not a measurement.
{"formula": "MgPd4Ga3", "space_group": "R-3m", "property": "relaxed structure and formation energy", "method": {"name": "r²SCAN", "program": "dft", "known_error": "On alloys and other crystals with few anions or none in our tests, it missed measured formation enthalpies by 0.05 eV per atom and volumes by 1.5% on average. Its competing phases and elements may have used any of our builds. Put on one zero, their energies agreed within 0.13 meV per atom in nine of ten, but about one magnetic run in fifty ended in another state."}, "notes": ["A learned potential took the relaxation's first steps, and DFT finished it. No distortion of lower symmetry was looked for, except any that an order of spins or orbitals brings, so the crystal may be unstable against one.", "The hull is built from a list of measured and predicted phases of these elements, in the same method. Most of those were relaxed by a learned potential and then loosely by DFT, which in a few left the potential's cell as it was.", "In our tests the cohesive energies of 22 transition metals missed by 0.4 eV per atom on average, and a compound carries its elements' errors in proportion.", "The states at the Fermi level are averaged over about 0.1 eV.", "A label such as Pd1 counts that element's sites, in the structure's order.", "The formation energy is relative to hcp Mg, fcc Pd (ferromagnetic in r²SCAN, unlike the real metal; the moments lower that metal by about 10 meV per Pd atom) and α-Ga."], "values": {"formation_energy_eV_per_atom": -0.652, "energy_above_hull_meV_per_atom": 31, "cohesive_energy_eV_per_atom": 3.98, "band_gap_eV": 0.0, "states_at_fermi_level_per_eV_per_atom": 0.3, "unenhanced_sommerfeld_coefficient_mJ_per_K2_per_mol_of_atoms": 0.7, "density_g_per_cm3": 9.28, "volume_Å3_per_atom": 14.75, "magnetic_order": "none", "dimensions_of_bonding": 3, "is_polar": false, "nearest_neighbours_Å": {"Pd–Ga": 2.53, "Mg–Pd": 2.73}, "neighbours": {"Mg": "8 Pd (6 at 2.73 and 2 at 2.77 Å) and 6 Ga at 3.03 Å", "Pd1": "7 Ga (3 at 2.65, 1 at 2.68 and 3 at 2.76 Å), 1 Mg at 2.77 Å and 6 Pd (3 at 2.98 and 3 at 3.07 Å)", "Pd2": "5 Ga (1 at 2.53, 3 at 2.60 and 1 at 2.70 Å), 3 Mg at 2.73 Å and 3 Pd at 3.07 Å", "Ga1": "8 Pd (2 at 2.53 and 6 at 2.65 Å) [cube]", "Ga2": "8 Pd at 2.60 to 2.76 Å and 3 Mg at 3.03 Å"}, "shortest_distances_of_other_pairs_Å": {"Ga–Ga": 3.16}, "lowest_mixture_of_other_formulas": [{"formula": "PdGa", "space_group": "P2_13", "share_of_atoms": 0.5, "formation_energy_eV_per_atom": -0.656, "structure_is_from": "the Materials Project"}, {"formula": "MgPd2Ga", "space_group": "Fm-3m", "share_of_atoms": 0.5, "formation_energy_eV_per_atom": -0.71, "structure_is_from": "the Materials Project"}], "energy_above_that_mixture_meV_per_atom": 31}, "structure": {"cell": {"a": 4.372, "c": 21.38}, "sites": [["Mg", "3a", 0, 0, 0], ["Pd", "6c", 0, 0, 0.1297], ["Pd", "6c", 0, 0, 0.3816], ["Ga", "3b", 0, 0, 0.5], ["Ga", "6c", 0, 0, 0.2552]], "relaxed_in": "r²SCAN", "before_relaxation": {"source": "a calculated one from the Alexandria database", "space_group": "R-3m", "cell": {"a": 4.422, "c": 21.507}, "sites": [["Mg", "3a", 0, 0, 0], ["Pd", "6c", 0, 0, 0.1298], ["Pd", "6c", 0, 0, 0.3807], ["Ga", "3b", 0, 0, 0.5], ["Ga", "6c", 0, 0, 0.2553]]}}, "notes_on_the_results": {"notes": ["Another structure of this formula, one built by analogy with a form of Pd₄Ga₃Al, in space group R3, lies 18 meV per atom below the crystal. That structure has a formation energy of −0.670 eV per atom and 15.0 Å³ per atom, and is listed with 8 atoms in its primitive cell. On its own mesh of k-points, that structure's gap is zero in r²SCAN.", "The relaxed crystal is itself among the listed phases, one from Alexandria.", "No lower state came from starting with parallel spins."]}, "run_times": {"relaxation_and_ground_state": ["The learned potential PET-MAD, first guess at the structure, which DFT may not use (8 atoms): 17 s on 4 vCPUs (AMD EPYC).", "r²SCAN single point, 5 runs (8 atoms): from 8 s (256 k-points, light settings) to 17 s (864 k-points) on 4 vCPUs (AMD EPYC), summing to 53 s.", "r²SCAN relaxation, 2 runs (8 atoms, 4 steps): 5 s (392 k-points) and 10 s (864 k-points) on 16 vCPUs (AMD EPYC).", "r²SCAN single point with band energies (8 atoms, 392 k-points, bands at 180 k-points): 23 s on 4 vCPUs (AMD EPYC).", "Together these used 10 vCPU-minutes."]}}